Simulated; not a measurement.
{"formula": "C13H11ClN2OPt", "space_group": "P-1", "property": "electric field gradients and quadrupole couplings", "method": {"name": "r²SCAN+rVV10", "program": "dft", "known_error": "In our tests on 74 crystals, 83 quadrupole couplings of various elements lay typically 10% from the measured ones, and within 25% four times in five, though small ones can be far off."}, "notes": ["The gradients are for atoms at rest. Vzz is the tensor's principal value of largest size. A coupling is the size of eQVzz/h, for the isotope's tabulated quadrupole moment Q (Stone, IAEA, INDC(NDS)-0833, 2021). A site's number counts its element's sites in the structure's order.", "Spin–orbit coupling is left out, which can move the gradients at and beside Pt. In our tests it moved some heavy elements' by next to nothing, and Bi's in Bi₂Se₃ by over half.", "Our tests had no ²H, and no ¹⁴N in a molecule. Where water or a CH₃, NH₃ or NH₄ group turns, a measured coupling is an average, and can be far smaller."], "caution": "Some of these results are doubtful; see the notes after them.", "structure": {"cell": {"a": 7.055, "b": 8.403, "c": 10.127, "alpha": 83.53, "beta": 73.94, "gamma": 85.35}, "sites": [["N", "2i", 0.1209, 0.3828, 0.1777], ["N", "2i", 0.2819, 0.5376, 0.944], ["H", "2i", 0.0138, 0.3812, 0.3883], ["H", "2i", 0.0191, 0.0572, 0.7847], ["H", "2i", 0.0891, 0.8997, 0.5784], ["H", "2i", 0.1385, 0.0793, -0.0169], ["H", "2i", 0.2845, 0.3375, 0.8365], ["H", "2i", 0.274, 0.3718, 0.5502], ["H", "2i", 0.2865, 0.1626, 0.5919], ["H", "2i", 0.3672, 0.0009, 0.4043], ["H", "2i", 0.431, 0.5226, 0.6648], ["H", "2i", 0.488, 0.2759, 0.5897], ["H", "2i", 0.5129, 0.0327, 0.8439], ["Pt", "2i", 0.2179, 0.6051, 0.1288], ["C", "2i", 0.0152, 0.0677, 0.2041], ["C", "2i", 0.0353, 0.3107, 0.3016], ["C", "2i", 0.0209, 0.8468, 0.6816], ["C", "2i", 0.1039, 0.1428, 0.0746], ["C", "2i", 0.1546, 0.3005, 0.0627], ["C", "2i", 0.2459, 0.3902, 0.934], ["C", "2i", 0.3734, 0.6549, 0.843], ["C", "2i", 0.3728, 0.264, 0.5384], ["C", "2i", 0.3956, 0.7985, 0.8976], ["C", "2i", 0.4447, 0.6356, 0.7026], ["C", "2i", 0.4428, 0.0979, 0.3347], ["C", "2i", 0.4606, 0.2413, 0.3884], ["C", "2i", 0.4877, 0.9236, 0.8044], ["O", "2i", 0.3347, 0.8124, 0.0323], ["Cl", "2i", 0.1661, 0.6861, 0.3466]], "relaxed_in": "r²SCAN+rVV10", "starting_structure": "a measured one from the Crystallography Open Database"}, "values": {"sites": {"N1": {"Vzz_1e21_V_per_m2": -2.91, "asymmetry": 0.49, "isotope": "14N", "quadrupole_coupling_size_MHz": 1.44, "highest_NQR_line_MHz": 1.26}, "N2": {"Vzz_1e21_V_per_m2": -3.36, "asymmetry": 0.05, "isotope": "14N", "quadrupole_coupling_size_MHz": 1.66, "highest_NQR_line_MHz": 1.27}, "H1": {"Vzz_1e21_V_per_m2": 2.73, "asymmetry": 0.06, "isotope": "2H", "quadrupole_coupling_size_MHz": 0.189, "highest_NQR_line_MHz": 0.144}, "H2": {"Vzz_1e21_V_per_m2": 2.84, "asymmetry": 0.05, "isotope": "2H", "quadrupole_coupling_size_MHz": 0.197, "highest_NQR_line_MHz": 0.15}, "H3": {"Vzz_1e21_V_per_m2": 2.9, "asymmetry": 0.05, "isotope": "2H", "quadrupole_coupling_size_MHz": 0.2, "highest_NQR_line_MHz": 0.153}, "H4": {"Vzz_1e21_V_per_m2": 2.89, "asymmetry": 0.07, "isotope": "2H", "quadrupole_coupling_size_MHz": 0.2, "highest_NQR_line_MHz": 0.153}, "H5": {"Vzz_1e21_V_per_m2": 2.83, "asymmetry": 0.1, "isotope": "2H", "quadrupole_coupling_size_MHz": 0.195, "highest_NQR_line_MHz": 0.152}, "H6": {"Vzz_1e21_V_per_m2": 2.76, "asymmetry": 0.03, "isotope": "2H", "quadrupole_coupling_size_MHz": 0.191, "highest_NQR_line_MHz": 0.144}, "H7": {"Vzz_1e21_V_per_m2": 2.84, "asymmetry": 0.05, "isotope": "2H", "quadrupole_coupling_size_MHz": 0.196, "highest_NQR_line_MHz": 0.149}, "H8": {"Vzz_1e21_V_per_m2": 2.87, "asymmetry": 0.05, "isotope": "2H", "quadrupole_coupling_size_MHz": 0.198, "highest_NQR_line_MHz": 0.151}, "H9": {"Vzz_1e21_V_per_m2": 2.89, "asymmetry": 0.08, "isotope": "2H", "quadrupole_coupling_size_MHz": 0.2, "highest_NQR_line_MHz": 0.154}, "H10": {"Vzz_1e21_V_per_m2": 2.67, "asymmetry": 0.03, "isotope": "2H", "quadrupole_coupling_size_MHz": 0.185, "highest_NQR_line_MHz": 0.14}, "H11": {"Vzz_1e21_V_per_m2": 2.77, "asymmetry": 0.07, "isotope": "2H", "quadrupole_coupling_size_MHz": 0.191, "highest_NQR_line_MHz": 0.147}, "Pt": {"Vzz_1e21_V_per_m2": null}, "C1": {"Vzz_1e21_V_per_m2": 3.8, "asymmetry": 0.06}, "C2": {"Vzz_1e21_V_per_m2": -3.14, "asymmetry": 0.97}, "C3": {"Vzz_1e21_V_per_m2": 2.92, "asymmetry": 0.14}, "C4": {"Vzz_1e21_V_per_m2": 3.03, "asymmetry": 0.15}, "C5": {"Vzz_1e21_V_per_m2": -2.55, "asymmetry": 0.39}, "C6": {"Vzz_1e21_V_per_m2": -1.82, "asymmetry": 0.87}, "C7": {"Vzz_1e21_V_per_m2": -2.23, "asymmetry": 0.97}, "C8": {"Vzz_1e21_V_per_m2": 0.77, "asymmetry": 0.08}, "C9": {"Vzz_1e21_V_per_m2": -3.15, "asymmetry": 0.46}, "C10": {"Vzz_1e21_V_per_m2": 2.47, "asymmetry": 0.27}, "C11": {"Vzz_1e21_V_per_m2": 3.12, "asymmetry": 0.16}, "C12": {"Vzz_1e21_V_per_m2": 2.23, "asymmetry": 0.3}, "C13": {"Vzz_1e21_V_per_m2": 2.22, "asymmetry": 0.25}, "O": {"Vzz_1e21_V_per_m2": 13.0, "asymmetry": 0.24, "isotope": "17O", "quadrupole_coupling_size_MHz": 8.06, "highest_NQR_line_MHz": 2.39}, "Cl": {"Vzz_1e21_V_per_m2": 17.3, "asymmetry": 0.24, "Vzz_axis": "towards a neighbouring Pt", "isotope": "35Cl", "quadrupole_coupling_size_MHz": 34.1, "highest_NQR_line_MHz": 17.2}}}, "ground_state": {"method": "r²SCAN+rVV10", "program": "dft", "energy_above_hull_meV_per_atom": 228, "magnetic_order": "none"}, "notes_on_the_results": {"notes": ["In 10²¹ V/m², Vzz comes out as +17.1 (asymmetry 0.46) at Pt. That isn't given as a value, since it's what is left of large parts that cancel, on which our codes have disagreed.", "By Löwdin's projections, Cl's p orbital along the axis of Vzz holds 1.66 electrons, and the two across it 1.95 each on average. These counts move charge from anions to cations, so they compare only between sites with like neighbours, and to about 0.03 electron. In our tests such counts followed large changes of a gradient, but not always those of about 10%.", "Where the asymmetry is near 1, Vzz's sign and axis say little.", "The remaining notes are on the crystal's structure and ground state.", "In our tests on crystals of molecules, so narrow a gap in r²SCAN+rVV10 was typically 25 to 40% narrower than HSE06's."]}, "run_times": {"this_property": ["r²SCAN+rVV10 single point with electric field gradients (58 atoms, 72 k-points): 18 s on 16 vCPUs (AMD EPYC).", "r²SCAN+rVV10 single point (58 atoms, 72 k-points): 23 s on 16 vCPUs (AMD EPYC).", "Together these used 11 vCPU-minutes."]}}